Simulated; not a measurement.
{"formula": "GaSe2", "space_group": "P1", "property": "point defect", "of": {"defect": "Sb on Se's site", "site": ["Se", "1a", 0.4014, 0.4863, 0.4292]}, "method": {"name": "HSE06 supercell at one k-point, with the atoms held where r²SCAN+rVV10 left them after a search in PBEsol, and corrected for its size", "program": "VASP 6.6.1, with our DFT code for the band gap and the permittivities, and pydefect 0.10.1 for the correction"}, "notes": ["Only the nearest neighbours are listed, so longer bonds may be left out."], "caution": "Some of these results are doubtful; see the notes after them.", "values": {"host_band_gap_eV": 1.6, "stable_charges": [1, 0, -1], "transition_levels": [{"charges": "+1/0", "above_valence_band_eV": 0.87, "below_conduction_band_eV": 0.73}, {"charges": "0/-1", "above_valence_band_eV": 1.03, "below_conduction_band_eV": 0.57}]}, "structure": {"cell": {"a": 3.849, "b": 6.041, "c": 6.901, "alpha": 69.54, "beta": 87.06, "gamma": 81.91}, "sites": [["Ga", "1a", 0, 0, 0], ["Ga", "1a", 0.324, 0.582, 0.739], ["Se", "1a", 0.1234, 0.9949, 0.6667], ["Se", "1a", 0.4014, 0.4863, 0.4292], ["Se", "1a", 0.4973, 0.8919, 0.2387], ["Se", "1a", 0.8427, 0.4184, 0.9709]], "relaxed_in": "r²SCAN+rVV10", "starting_structure": "a calculated one from the Alexandria database"}, "ground_state": {"method": "r²SCAN+rVV10", "program": "our DFT code", "energy_above_hull_meV_per_atom": 82, "magnetic_order": "none"}, "notes_on_the_results": {"notes": ["Charges from +1 to −1 were calculated, in a supercell of 48 atoms whose images lie 10.6 Å apart. There, at one mean-value k-point, away from Γ, VASP relaxed eleven defect structures with PBEsol, and then, with r²SCAN+rVV10, the best at each charge that the defect held. A relaxation stops, often at its first step in the second functional, once it is predicted to gain under 4 meV more in the first or 8 meV in the second, and that gain is counted. One that runs out of steps may have up to 50 meV left. The size correction (after Kumagai and Oba) uses a static permittivity of 8.3 to 17.6 by axis. Of three sites it is on the one that is lowest at a charge of −1, by 0.33 and 0.94 eV in PBEsol. Its other charges were started only there, and on another site its levels may differ. Of the four sites that Se has, only three were calculated.", "VASP then ran HSE06 on three of the defect's structures and on the perfect cell, with the atoms held. Those are the states that were stable in r²SCAN or might become so, and the hybrid hasn't tested any other charge. The valence-band top is the perfect cell's highest level, moved by r²SCAN's step from its k-point to the true top, and the gap of 1.6 eV is HSE06's by our DFT code.", "As the Fermi level rises through the gap, the defect's charge goes from +1 to 0, then −1. (+1/0) lies 0.87 eV above the valence-band top and 0.73 eV below the conduction-band bottom. (0/−1) lies 1.03 eV above the valence-band top and 0.57 eV below the conduction-band bottom.", "Counting from the valence-band top, the study from r²SCAN+rVV10's energies, in the same gap, has (+1/0) at 0.76 eV; (0/−1) at 1.00 eV.", "At a charge of −1, it has 3 Se at 2.60 to 3.13 Å and 1 Ga at 2.66 Å, where Se had 1 Ga at 2.40 Å and 2 Se at 2.41 to 3.16 Å, and lies 0.6 Å off the site, and one Se atom has moved 0.8 Å towards the defect's site. At a charge of 0, with one unpaired electron and 68% of the atoms' spin on two Se, it has 1 Ga at 2.69 Å and 4 Se at 2.70 to 3.22 Å, where Se had 1 Ga at 2.40 Å and 2 Se at 2.41 to 3.16 Å, and lies 0.9 Å off the site. At a charge of +1, it has 1 Ga at 2.72 Å and 4 Se at 2.86 to 3.04 Å, where Se had 1 Ga at 2.40 Å and 2 Se at 2.41 to 3.16 Å, and lies 0.9 Å off the site.", "The charge 0 is stable by only 0.08 eV, which is within this method's error, so it may not be stable at all.", "The remaining notes are on the crystal's structure and ground state.", "At its size, the gap in r²SCAN+rVV10 is typically 20 to 40% too narrow, by our tests, and can be under half the real one."], "on_the_method": {"known_error": "Only two deep acceptors' levels were checked, which were 0.06 and 0.13 eV deeper than measured."}}, "run_times": {"this_property": ["Our DFT code, r²SCAN single point, 2 runs (6 atoms): 13 s (72 k-points) and 30 s (280 k-points) on 4 vCPUs (AMD EPYC).", "Our DFT code, r²SCAN single point with band energies, 3 runs (6 atoms, 72 k-points): from 17 s (bands at 75 k-points) to 27 s (bands at 216 k-points) on 4 vCPUs (AMD EPYC), summing to 66 s.", "Our DFT code, HSE06 single point with band energies (6 atoms, 112 k-points, bands at 4 k-points): 2.2 min on 16 vCPUs (AMD EPYC).", "Our DFT code, r²SCAN single point with band energies (6 atoms, 144 k-points, bands at 4 k-points): 24 s on 4 vCPUs (Intel Xeon).", "Our DFT code, r²SCAN DFPT Γ-point phonons, permittivity and Born charges with their ground state (6 atoms, 160 k-points, 576-point k-mesh for the density and further k-points of its own for the field's response): 1.9 min on 16 vCPUs (AMD EPYC).", "pydefect, finite-size charge corrections, 12 runs: 2 s each on 4 vCPUs (AMD EPYC), summing to 24 s.", "Its runs, timed or not, include those on the perfect crystal, and the semilocal search for the defect's structures."]}}